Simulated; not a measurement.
{"formula": "BaSrS2", "space_group": "P4/nmm", "property": "phonon spectrum", "method": {"name": "harmonic phonons by finite displacements in r²SCAN+rVV10", "program": "The DFT code for the forces and phonopy 4.13 for the interpolation, with our own scripts for the force constants and sums", "known_error": "In our tests of r²SCAN on insulators without moments, the highest optical frequency at Γ, without any longitudinal shift, was typically 1.3% from the measured one (91 crystals) and the entropy at 298 K 1.2% (62), with nine in ten within about 6 and 4%, but one soft polar mode was 30% too low."}, "notes": ["The force constants are from frozen waves at 8 distinct wavevectors, on a superlattice that is at least 12 Å across.", "The LO–TO splitting is from Born charges and ε∞ found by perturbation theory with r²SCAN.", "The optical frequencies at Γ are without the shift of the longitudinal modes.", "The sums over the modes are given whether or not the crystal survives to each temperature, and leave out anharmonicity and thermal expansion.", "An instability between the calculated wavevectors could be missed, as could a weak one to a uniform strain.", "The Debye temperature is that of a Debye spectrum with the same mean frequency, and can lie far from the usual one, which rests on the sound waves.", "The dispersion's lines are in the reciprocal axes of the conventional cell, and run from Γ up to the wave that doubles the primitive cell. A point with * is interpolated, which is least sure for the lowest branches, and can make a real mode imaginary. At ζ = 0 the longitudinal modes have their shift for that direction.", "The remaining notes are on the crystal's structure and ground state.", "The gap in r²SCAN+rVV10 is typically 20 to 30% too narrow, by our tests."], "caution": "The crystal's structure or ground state is in some doubt; see the notes after the results.", "values": {"has_imaginary_modes": false, "highest_frequency_cm-1": 289, "optical_frequencies_at_gamma_cm-1": [50, 50, 56, 56, 79, 79, 102, 117, 132, 146, 146, 157, 157, 161, 189, 189, 192, 192, 195, 249, 249], "highest_longitudinal_frequency_at_gamma_cm-1": 289, "frequencies_at_zone_boundary_cm-1": {"Z": [30, 30, 30, 30, 64, 64, 67, 67, 78, 78, 119, 139, 146, 146, 156, 156, 189, 189, 192, 192, 192, 221, 255, 287], "M": [69, 69, 69, 69, 94, 94, 102, 102, 117, 117, 117, 117, 162, 162, 165, 165, 184, 184, 202, 202, 207, 207, 219, 219], "A": [74, 74, 80, 80, 86, 86, 107, 107, 110, 110, 115, 115, 163, 163, 167, 167, 183, 183, 202, 202, 207, 207, 219, 219], "X": [74, 74, 86, 86, 89, 89, 98, 98, 130, 130, 153, 153, 158, 158, 164, 164, 198, 198, 200, 200, 229, 229, 251, 251], "R": [75, 75, 86, 86, 89, 89, 99, 99, 137, 137, 150, 150, 153, 153, 162, 162, 198, 198, 200, 200, 230, 230, 252, 252]}, "dispersion_cm-1": {"(ζ, 0, 0)": {"ζ = 0": [0, 0, 0, 50, 50, 56, 56, 79, 79, 102, 117, 132, 146, 157, 157, 161, 168, 189, 192, 192, 195, 249, 249, 274], "ζ = 1/8*": [22, 30, 44, 58, 61, 64, 67, 82, 90, 102, 119, 132, 146, 155, 157, 166, 168, 190, 194, 197, 198, 249, 250, 272], "ζ = 1/4*": [43, 56, 72, 73, 80, 83, 84, 87, 105, 111, 131, 136, 147, 156, 157, 165, 180, 193, 198, 202, 207, 245, 250, 264], "ζ = 3/8*": [61, 75, 81, 83, 84, 91, 91, 104, 114, 128, 149, 150, 150, 156, 160, 165, 190, 197, 201, 202, 219, 238, 249, 257], "ζ = 1/2": [74, 74, 86, 86, 89, 89, 98, 98, 130, 130, 153, 153, 158, 158, 164, 164, 198, 198, 200, 200, 229, 229, 251, 251]}, "(ζ, ζ, 0)": {"ζ = 0": [0, 0, 0, 50, 50, 56, 56, 79, 79, 102, 117, 132, 146, 157, 157, 161, 168, 189, 192, 192, 195, 249, 249, 274], "ζ = 1/8*": [29, 30, 60, 65, 66, 74, 75, 88, 94, 103, 121, 132, 149, 154, 161, 165, 171, 193, 196, 200, 200, 247, 249, 266], "ζ = 1/4": [51, 52, 77, 82, 85, 90, 103, 104, 108, 111, 134, 136, 155, 157, 166, 171, 179, 199, 199, 203, 209, 234, 242, 245], "ζ = 3/8*": [64, 65, 76, 90, 92, 97, 98, 99, 113, 121, 129, 129, 160, 160, 166, 173, 181, 190, 201, 206, 207, 214, 226, 226], "ζ = 1/2": [69, 69, 69, 69, 94, 94, 102, 102, 117, 117, 117, 117, 162, 162, 165, 165, 184, 184, 202, 202, 207, 207, 219, 219]}, "(0, 0, ζ)": {"ζ = 0": [0, 0, 0, 50, 50, 56, 56, 79, 79, 102, 117, 132, 146, 146, 157, 157, 189, 189, 192, 192, 195, 224, 249, 289], "ζ = 1/8*": [8, 8, 18, 47, 47, 58, 58, 79, 79, 100, 117, 133, 146, 146, 157, 157, 189, 189, 192, 192, 194, 224, 250, 289], "ζ = 1/4*": [15, 15, 35, 42, 42, 61, 61, 78, 78, 92, 117, 136, 146, 146, 156, 156, 189, 189, 192, 192, 193, 222, 252, 288], "ζ = 3/8*": [23, 23, 36, 36, 52, 63, 63, 78, 78, 81, 118, 138, 146, 146, 156, 156, 189, 189, 192, 192, 192, 221, 254, 287], "ζ = 1/2": [30, 30, 30, 30, 64, 64, 67, 67, 78, 78, 119, 139, 146, 146, 156, 156, 189, 189, 192, 192, 192, 221, 255, 287]}}, "density_of_states": {"bin_width_cm-1": 20, "percent_of_modes": [0, 1, 3, 11, 16, 9, 8, 11, 9, 11, 10, 6, 5, 1, 0]}, "mean_frequency_cm-1": 145, "mean_frequency_by_element_cm-1": {"Ba": 96, "Sr": 110, "S": 187}, "debye_temperature_of_the_mean_frequency_K": 279, "widest_gap_cm-1": 0, "zero_point_energy_meV_per_atom": 27.0, "vibrational_free_energy_meV_per_atom": {"50 K": 26, "100 K": 22, "200 K": 0, "298 K": -33, "600 K": -177, "1000 K": -429}, "vibrational_entropy_J_per_K_mol_atoms": {"50 K": 4.3, "100 K": 13.4, "200 K": 27.5, "298 K": 36.7, "600 K": 53.8, "1000 K": 66.4}, "isochoric_heat_capacity_J_per_K_mol_atoms": {"50 K": 8.7, "100 K": 17.4, "200 K": 22.5, "298 K": 23.8, "600 K": 24.7, "1000 K": 24.8}, "isochoric_specific_heat_at_298_K_J_per_g_K": 0.329, "mean_on_site_force_constant_N_per_m": {"Ba": 87, "Sr": 70, "S": 70}, "rms_displacement_along_one_axis_at_298_K_Å": {"Ba": 0.094, "Sr": 0.101, "S": 0.101}, "rms_displacement_along_one_axis_at_0_K_Å": {"Ba": 0.038, "Sr": 0.044, "S": 0.056}, "rms_displacement_by_axis_at_298_K_Å": {"Ba": {"c": 0.099, "perpendicular to c": 0.092}, "Sr": {"c": 0.092, "perpendicular to c": 0.105}, "S": {"c": 0.1, "perpendicular to c": 0.102}}}, "structure": {"origin_choice": 2, "cell": {"a": 4.404, "c": 12.399}, "sites": [["Ba", "2c", 0.25, 0.25, 0.1291], ["Sr", "2c", 0.25, 0.25, 0.6209], ["S", "2c", 0.25, 0.25, 0.3815], ["S", "2c", 0.25, 0.25, 0.8672]], "relaxed_in": "r²SCAN+rVV10", "starting_structure": "a calculated one from the Open Quantum Materials Database"}, "ground_state": {"method": "r²SCAN+rVV10", "program": "dft", "energy_above_hull_meV_per_atom": 25, "magnetic_order": "none"}, "notes_on_the_results": {"notes": ["The zone's boundary is listed only where a wave doubles the cell. The softest mode there has 76% of its kinetic energy on Ba and 18% on S, and moves the atoms mostly perpendicular to c.", "The spectrum has no gap wider than 6 cm⁻¹.", "The remaining notes are on the crystal's structure and ground state.", "Another structure of this formula, one from Alexandria in space group R-3m, lies 12 meV per atom below the crystal."]}, "run_times": {"this_property": ["r²SCAN+rVV10 single point (8 atoms, 128 k-points): 16 s on 4 vCPUs (Intel Xeon).", "r²SCAN+rVV10 single point, 32 runs: from 6 s (8 atoms, 128 k-points) to 36 s (32 atoms, 32 k-points) on 16 vCPUs, summing to 8.7 min.", "r²SCAN DFPT permittivity and Born charges with their ground state (8 atoms, 72 k-points, further k-points of its own for the field's response): 15 s on 16 vCPUs (AMD EPYC).", "phonopy, phonon spectrum and thermal properties from given force constants (8 atoms): 3 s on 4 vCPUs (AMD EPYC).", "phonopy, phonon density of states from given force constants (8 atoms): 2 s on 4 vCPUs (AMD EPYC).", "phonopy, phonon dispersion from given force constants (8 atoms): 2 s on 4 vCPUs (AMD EPYC).", "Together these used 2.4 vCPU-hours."]}}